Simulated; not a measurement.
{"formula": "CsNa2BiCl6", "space_group": "R3", "property": "Bader charges", "method": {"name": "r²SCAN+rVV10, with Bader's analysis of the density", "program": "our DFT code", "known_error": "In our tests on over 100 crystals, our DFT code's and VASP's mean charges of an element differed by 0.01 e in the median, and by about 0.3 e at most, in perchlorates, where our DFT code's match a calculation with all the electrons."}, "notes": ["A Bader charge is not an oxidation state: in a salt it's usually smaller, and in an alloy it also counts how the atoms share the space.", "Our own script averages the atoms' charges, and gives any maximum of the density on a bond between two like atoms of a non-metal or metalloid to those atoms.", "The values leave out spin–orbit coupling.", "The remaining notes are on the crystal's structure and ground state.", "Without spin–orbit coupling, the gap in r²SCAN+rVV10 of a compound of Pb, Bi or Po can be far wider than the real one, as it is in PbTe and Bi₂Te₃.", "With spin–orbit coupling a gap in r²SCAN+rVV10 is usually too narrow, so it needn't be nearer the real one than the gap without."], "structure": {"cell": {"a": 7.216, "c": 19.384}, "sites": [["Cs", "3a", 0, 0, 0], ["Na", "3a", 0, 0, 0.2176], ["Na", "3a", 0, 0, 0.7406], ["Bi", "3a", 0, 0, 0.5447], ["Cl", "9b", -0.0085, 0.3269, 0.1438], ["Cl", "9b", 0.1303, 0.7821, 0.3031]], "relaxed_in": "r²SCAN+rVV10", "starting_structure": "a calculated one from the Alexandria database"}, "values": {"mean_charges_e": {"Cs": 0.88, "Na": 0.88, "Bi": 1.75, "Cl": -0.73}, "mean_basin_volumes_Å3": {"Cs": 38.7, "Na": 9.2, "Bi": 21.5, "Cl": 35.1}}, "ground_state": {"method": "r²SCAN+rVV10", "program": "our DFT code", "energy_above_hull_meV_per_atom": 35, "magnetic_order": "none"}, "run_times": {"this_property": ["Our DFT code, r²SCAN+rVV10 single point with Bader charges (10 atoms, 5×5×5 k-mesh): 50 s on 4 vCPUs (Intel Xeon)."]}}